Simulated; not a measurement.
{"formula": "CaPd6Sb4", "space_group": "P-6m2", "property": "Mössbauer parameters", "of": {"nucleus": "121Sb"}, "method": {"name": "r²SCAN", "program": "dft", "known_error": "In our tests its isomer shifts missed 16 measured ones by 0.5 mm/s on average, and its quadrupole couplings missed 83 measured ones of various elements, three of them Sb's, by 10% in the median."}, "notes": ["The parameters are for atoms at rest. Velocities are for the γ ray of 37.13 keV. The coupling is eQVzz, for the ground level's tabulated quadrupole moment Q of −543 mb (Stone, IAEA, INDC(NDS)-0833, 2021). A site's number counts its element's sites in the structure's order.", "The isomer shift is against InSb, from the density at the nucleus by a straight line that is fitted to the measured shifts of 16 sites. In our tests that line put InSb itself at +0.47 mm/s, and not at zero. How well it ranks similar crystals hasn't been tested.", "Spin–orbit coupling is left out, which can move the gradients at and beside Sb. In our tests it moved some heavy elements' by next to nothing, and Bi's in Bi₂Se₃ by over half."], "caution": "Some of these results are doubtful; see the notes after them.", "values": {"sites": {"Sb1": {"isomer_shift_mm_per_s": 1.84, "quadrupole_coupling_mm_per_s": 1.97, "Vzz_1e21_V_per_m2": -4.48, "asymmetry": 0, "Vzz_axis": "along c"}, "Sb2": {"isomer_shift_mm_per_s": 0.63, "quadrupole_coupling_mm_per_s": -2.54, "Vzz_1e21_V_per_m2": 5.79, "asymmetry": 0.24, "Vzz_axis": "at right angles to c"}}, "mean_isomer_shift_mm_per_s": 0.94}, "structure": {"cell": {"a": 7.715, "c": 4.175}, "sites": [["Ca", "1a", 0, 0, 0], ["Pd", "3j", 0.5396, 0.4604, 0], ["Pd", "3k", 0.2032, 0.7968, 0.5], ["Sb", "1c", "1/3", "2/3", 0], ["Sb", "3k", 0.8131, 0.1869, 0.5]], "relaxed_in": "r²SCAN", "starting_structure": "a calculated one from the Alexandria database"}, "ground_state": {"method": "r²SCAN", "program": "dft", "energy_above_hull_meV_per_atom": 36, "magnetic_order": "none"}, "notes_on_the_results": {"notes": ["At Sb1, a coarser mesh of k-points changes the quadrupole coupling by 0.13 mm/s.", "At Sb2, a coarser mesh of k-points changes the quadrupole coupling by 0.14 mm/s.", "By Löwdin's projections, Sb1's valence shell holds 1.57 s and 3.52 p electrons, of which the p orbital along the axis of Vzz holds 1.20 electrons, and the two across it 1.16 each on average; Sb2's valence shell holds 1.60 s and 3.47 p electrons, of which the p orbital along the axis of Vzz holds 1.12 electrons, and the two across it 1.18 each on average. These counts move charge from anions to cations, so they compare only between sites with like neighbours, and to about 0.03 electron. In our tests an imbalance of under 0.2 electron followed the gradient poorly. In a few test crystals an s electron was worth about −19 mm/s of shift, and a p electron +1."]}, "run_times": {"this_property": ["r²SCAN single point with electric field gradients (11 atoms, 1,215 k-points): 21 s on 16 vCPUs (AMD EPYC).", "r²SCAN single point with electric field gradients (11 atoms, 588 k-points): 36 s on 4 vCPUs (AMD EPYC).", "r²SCAN single point (11 atoms, 588 k-points): 51 s on 4 vCPUs (AMD EPYC).", "Together these used 11 vCPU-minutes."]}}